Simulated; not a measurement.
{"formula": "MnAlGe", "space_group": "P4/nmm", "property": "surface energy and work function", "of": {"face": "(0 0 1)", "termination": "Al, with Ge at 0.11 Å beneath it as cut"}, "method": {"name": "r²SCAN on a slab", "program": "dft", "known_error": "In our r²SCAN tests on four faces of Fe and Ni, work functions were 0.25 to 1.0 eV too low, and Fe's mean surface energy matched measurement; other magnets' are untested."}, "notes": ["The slab was started in the crystal's magnetic order, and no other was tried at the face.", "The surface stress is rough: in our test on one face of a metal, it went from 0.8 to 1.9 N/m with the mesh and the thickness.", "The moments are sizes, for each element's outermost atoms, however deep those lie. Each is within a sphere whose radius is about 0.4 of its atom's shortest bond, so a change in that bond at the face changes the value by that alone.", "The cut breaks 13.4 Al–Ge (2.50 Å) bonds per nm², for the two new faces together.", "The slab is bare and stoichiometric. A learned potential (PET-OMat) chose its cut and starting positions, from which r²SCAN relaxed it. A reconstruction may have been missed, and no other thickness was tried.", "The remaining notes are on the crystal's structure and ground state.", "r²SCAN can give a metal moments that are too large, or that the real one lacks, and can choose the wrong order."], "structure": {"origin_choice": 2, "cell": {"a": 3.859, "c": 5.981}, "sites": [["Mn", "2a", 0.75, 0.25, 0], ["Al", "2c", 0.25, 0.25, 0.2997], ["Ge", "2c", 0.25, 0.25, 0.7182]], "relaxed_in": "r²SCAN", "starting_structure": "a measured one from the Crystallography Open Database", "slab": {"atoms": 12, "thickness_A": 12.0, "surface_cell": {"a": 3.86, "b": 3.86, "gamma": 90.0}}}, "values": {"surface_energy_J_per_m2": 1.27, "work_function_eV": 4.64, "tensile_surface_stress_averaged_over_directions_N_per_m": 0.5, "outer_atoms_move_out_from_slab_middle_A": {"Al": 0.14}, "moment_within_spheres_of_topmost_atoms_μB": {"Mn": 3.25}, "their_moment_within_spheres_in_the_crystal_μB": {"Mn": 2.56}}, "ground_state": {"method": "r²SCAN", "program": "dft", "energy_above_hull_meV_per_atom": 20, "magnetic_order": "ferromagnetic"}, "run_times": {"this_property": ["The learned potential PET-OMat, first guess at the structure, which DFT may not use (6 atoms): 9 s on 4 vCPUs (Intel Xeon).", "The learned potential PET-OMat, screening and relaxations of candidate slabs, 3 runs (at most 96 atoms): from 30 s (1 face) to 3.8 min (13 faces) on 16 vCPUs (AMD EPYC), summing to 4.9 min.", "r²SCAN relaxation in a fixed cell, 3 runs (spin-polarised, cell with vacuum): from 59 s (12 atoms, 100 k-points, 4 steps) to 3.5 min (24 atoms, 60 k-points, 4 steps) on 16 vCPUs, summing to 6.0 min.", "r²SCAN single point, 6 runs (spin-polarised): from 10 s (6 atoms, 2,156 k-points) to 80 s (24 atoms, 112 k-points, cell with vacuum) on 16 vCPUs, summing to 4.0 min.", "Together these used 4.0 vCPU-hours.", "These runs were for 3 cuts of its faces together."]}}